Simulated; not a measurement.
{"formula": "CaPd3PtB", "space_group": "P6/mmm", "property": "orbital make-up of the electronic states", "method": {"name": "r²SCAN, with Löwdin's projections of the states", "program": "our DFT code", "known_error": "In our tests on 61 crystals, our DFT code and VASP agreed within 0.05 eV on a centre and 1 point on a share nine times in ten, but another choice of orbitals often changes a share by 10 to 60% of itself, and typically moves a centre by 0.1 eV, or by 0.3 for an early metal's d and 0.7 for a metal's p."}, "notes": ["Our DFT code projects the states on free atoms' orbitals, made orthogonal by Löwdin's method, and our own script averages over energy, so counts and shares are approximate.", "A shell's centre is the mean energy of the middle 80% of its filled states, over all its element's atoms, and its marks are the means around their 10% and 90% points. Its count includes its share of the bonds, so a formally empty shell has one too.", "Energies are from the Fermi level, and states are counted down to −12 eV, or −17 for B 2p. A shell may have gaps between its marks, so its centre is a mean and needn't be a level. Weight in a distant band can pull a mark far out, and the centre too.", "Densities of states are of both spins, and are converged to about 5%, except beside narrow peaks and in dips. Those at the Fermi level are averaged over about 0.1 eV, so beside a steep edge they take in its tail.", "The rest of the states lies in shells that aren't named, such as most elements' outer s, or in no orbital, as between the atoms. Most metals' empty p shells aren't projected on, so their neighbours' counts and shares take in part of that weight.", "The empty d shell of Ca is projected on for the shares, and not for the counts.", "The d shell of Ca is wide enough to take in part of the neighbours' states, so its weight at the Fermi level can be too high.", "These states are calculated without spin–orbit coupling, which would split Pt 5d."], "structure": {"cell": {"a": 5.445, "c": 7.495}, "sites": [["Ca", "1a", 0, 0, 0], ["Ca", "1b", 0, 0, 0.5], ["Pd", "6i", 0.5, 0, 0.3056], ["Pt", "2c", "1/3", "2/3", 0], ["B", "2d", "1/3", "2/3", 0.5]], "relaxed_in": "r²SCAN", "starting_structure": "a calculated one from the Open Quantum Materials Database"}, "values": {"filled_shells": {"Pd 4d": {"electrons_per_atom": 9.2, "centre_eV": -3.43, "lower_mark_eV": -5.6, "upper_mark_eV": -1.4}, "Pt 5d": {"electrons_per_atom": 9.3, "centre_eV": -2.16, "lower_mark_eV": -4.1, "upper_mark_eV": -0.6}, "B 2p": {"electrons_per_atom": 2.4, "centre_eV": -4.64, "lower_mark_eV": -6.4, "upper_mark_eV": -0.9}}, "states_at_the_fermi_level_per_eV_per_atom": 0.3, "mean_states_per_eV_per_atom_in_ranges_from_the_fermi_level": {"−1.5 to 0 eV": 0.82, "−0.3 to 0 eV": 0.32, "0 to 0.3 eV": 0.28, "0 to 1.5 eV": 0.32}, "shares_at_the_fermi_level_percent": {"Pd 4d": 25, "Pt 5d": 24, "B 2p": 15, "Ca 3d": 8, "the rest": 27}, "states_at_the_fermi_level_per_eV_per_atom_of_its_element": {"Ca 3d": 0.15, "Pd 4d": 0.15, "Pt 5d": 0.43, "B 2p": 0.28}}, "ground_state": {"method": "r²SCAN", "program": "our DFT code", "energy_above_hull_meV_per_atom": 72, "magnetic_order": "none"}, "notes_on_the_results": {"notes": ["Within 1.5 eV of the Fermi level the density of states, per eV and atom and averaged over about 0.1 eV, is highest (1.27) at −0.60 eV. It stays above half of that from −1.23 to −0.43 eV. Within 1.5 eV of the Fermi level it is lowest (0.21) at the upper end of that range."]}, "run_times": {"this_property": ["Our DFT code, r²SCAN single point with density of states, 2 runs (12 atoms, 320 k-points, 1,764-point k-mesh for the density of states): 12 to 14 s each on 16 vCPUs (AMD EPYC).", "Of these, the runs added for the analysis of the shells (methods run: r²SCAN) used 3.2 vCPU-minutes.", "Of these, the runs added for the analysis of the Fermi level (methods run: r²SCAN) used 3.7 vCPU-minutes.", "A calculation may also rest on runs that weren't added for it."]}}